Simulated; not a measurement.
{"material": "amorphous Y₀.₇Hf₀.₃O₁.₂N₀.₃ on GaN", "family": "amorphous insulators on GaN and silicon carbide", "design": {"channel": "GaN", "host": "Y", "guest": "Hf", "share": 0.3, "nitrogen": 0.2}, "what": "one cell of amorphous Y₀.₇Hf₀.₃O₁.₂N₀.₃", "formula": "Hf12Y28N12O48", "method": "Quenched from the melt with the learned potential PET-MAD, which also gave the vibrations, and relaxed with its cell in r²SCAN (our DFT code). The gap with vibrations is from one snapshot, so its difference from the gap at rest is noisy. A gap is at Γ. It passes over one filled level for every 20 anions, and up to as many empty ones that are spread over fewer than ten atoms. The optical permittivity is from r²SCAN in VASP.", "check_against_measurements": {"summary": "Barriers for holes were compared with 18 photoemission values from three groups, mostly of simple oxides on GaN. A change of insulator within one group's values was 0.63 eV off, against 1.03 eV for predicting no change, but among the metal oxides alone it was hardly better than predicting no change. Barriers for electrons failed the same check (1.6 eV off, no better than no change), and oxynitrides, the interface's own dipole and the other properties are unchecked.", "properties": {"barrier for holes": {"bar": "missed, with an error in a change of 0.63 eV, where 0.5 was allowed and predicting no change gives 1.03", "least_change_taken_as_resolved": "0.65 eV"}}, "failed": {"barrier for electrons": "an error in a change of 1.63 eV, against a bar of 0.50 and 1.60 for predicting no change"}}, "known_limit": "Against 12 measured cases on GaN and SiC, ten of this method's conduction edges were within about 0.8 eV, as often high as low. MgO's was about 3 eV too low, and that of an oxide of Al and Ti 1.5 eV too high. So a change in the barrier for electrons between insulators was no better than predicting none.", "caveats": ["By our own rule, a cell is partly crystallised if its cations' strongest Bragg peak is over half a perfect crystal's. Glassy ones have 0.15 to 0.4 of it, and some lie between.", "The hybrid's gaps of these glasses can miss those of real films by about 2 eV either way. Silica's is 9.9 eV against a measured 8.9 (Afanas'ev and Stesmans, 2000), and MgO's barriers on GaN are 2.3 eV for holes and 0.1 for electrons, against a measured 1.2 and 2.8 (Supardan and colleagues, 2019)."], "quench_ps": 13.8, "partly_crystallised": false, "density_g_cm3": 6.111, "optical_permittivity_zz": 4.244, "gap_ev": {"r2scan": 2.744, "hse06": 3.555, "dielectric_dependent_pbe0": 4.181, "dielectric_dependent_pbe0_with_vibrations": 4.189}, "cations": {"Hf": {"anions_around": 5.333, "median_bond_angstrom": 2.091}, "Y": {"anions_around": 6.071, "median_bond_angstrom": 2.31}}, "largest_force_left_ev_angstrom": 0.056, "structure_from_learned_potential": {"lattice_angstrom": [[11.405, 0.0, 0.0], [0.0, 11.405, 0.0], [0.0, 0.0, 11.405]], "sites_fractional": [["Hf", 0.2481, 0.4048, 0.2654], ["O", 0.5008, 0.8081, 0.3798], ["N", 0.3058, 0.3298, 0.7672], ["Y", 0.5805, 0.0767, 0.5802], ["Hf", 0.5431, 0.1421, 0.9353], ["Y", 0.3498, 0.9334, 0.4675], ["Y", 0.4994, 0.4177, 0.0947], ["Y", 0.2018, 0.6637, 0.3545], ["O", 0.5993, 0.4396, 0.7915], ["N", 0.5671, 0.6824, 0.7035], ["O", 0.4208, 0.0256, 0.8821], ["Y", 0.716, 0.8978, 0.0422], ["O", 0.8855, 0.8168, 0.0843], ["Y", 0.7037, 0.5138, 0.6379], ["N", 0.7842, 0.6796, 0.5608], ["Y", 0.7126, 0.4931, 0.2602], ["Y", 0.9763, 0.4506, 0.4088], ["N", 0.2779, 0.0342, 0.2398], ["Hf", 0.9043, 0.7267, 0.4458], ["Y", 0.125, 0.7374, 0.6346], ["O", 0.5835, 0.8279, 0.1613], ["O", 0.0828, 0.1876, 0.7369], ["Y", 0.0272, 0.1763, 0.9254], ["O", 0.4225, 0.1721, 0.6298], ["Y", 0.2649, 0.13, 0.7221], ["Hf", 0.2767, 0.3465, 0.9424], ["O", 0.2227, 0.0538, 0.5453], ["O", 0.331, 0.3278, 0.1298], ["Y", 0.7688, 0.4212, 0.9084], ["Hf", 0.9321, 0.939, 0.2378], ["Hf", 0.1885, 0.8896, 0.1926], ["O", 0.4828, 0.9135, 0.6098], ["Y", 0.6288, 0.9495, 0.3096], ["O", 0.9458, 0.0103, 0.869], ["Hf", 0.3274, 0.0505, 0.0496], ["Hf", 0.4789, 0.4357, 0.4281], ["O", 0.232, 0.5998, 0.7171], ["Y", 0.2154, 0.4311, 0.6276], ["O", 0.122, 0.2766, 0.2551], ["N", 0.3679, 0.541, 0.3239], ["Y", 0.4308, 0.1837, 0.2811], ["N", 0.8438, 0.3449, 0.291], ["O", 0.0796, 0.315, 0.5161], ["O", 0.8091, 0.8638, 0.3709], ["O", 0.85, 0.1659, 0.6084], ["Y", 0.0206, 0.5592, 0.8699], ["Y", 0.0342, 0.8627, 0.9538], ["O", 0.7309, 0.9485, 0.645], ["O", 0.9039, 0.5116, 0.0329], ["N", 0.1039, 0.5151, 0.2568], ["O", 0.8487, 0.4022, 0.5567], ["O", 0.6095, 0.1704, 0.7628], ["Y", 0.6032, 0.7474, 0.5321], ["O", 0.0037, 0.7467, 0.796], ["O", 0.7719, 0.0139, 0.1907], ["Y", 0.5155, 0.8506, 0.7912], ["Hf", 0.2839, 0.6935, 0.0138], ["O", 0.5992, 0.3321, 0.5613], ["O", 0.2393, 0.8953, 0.0142], ["O", 0.7128, 0.0865, 0.4281], ["O", 0.106, 0.3724, 0.9682], ["N", 0.5672, 0.3378, 0.2989], ["O", 0.9672, 0.8424, 0.5718], ["O", 0.3195, 0.3065, 0.3981], ["O", 0.6814, 0.3708, 0.0698], ["O", 0.0514, 0.9849, 0.1148], ["Y", 0.4212, 0.5787, 0.7758], ["O", 0.8694, 0.276, 0.823], ["Hf", 0.4886, 0.3155, 0.7113], ["Hf", 0.4753, 0.7, 0.2433], ["O", 0.0541, 0.6198, 0.4945], ["Y", 0.7451, 0.2725, 0.4499], ["N", 0.4911, 0.1097, 0.1059], ["Y", 0.7863, 0.0827, 0.7901], ["O", 0.824, 0.5676, 0.7951], ["O", 0.3471, 0.5196, 0.9754], ["O", 0.7071, 0.0934, 0.9726], ["Y", 0.9798, 0.6523, 0.1561], ["O", 0.8647, 0.6035, 0.3163], ["O", 0.4905, 0.053, 0.4014], ["Y", 0.7469, 0.2066, 0.1523], ["O", 0.9072, 0.2227, 0.063], ["O", 0.6951, 0.8656, 0.8608], ["O", 0.4168, 0.4575, 0.6042], ["N", 0.1114, 0.6812, 0.0073], ["Y", 0.1409, 0.1599, 0.4016], ["O", 0.0464, 0.4425, 0.7213], ["N", 0.3118, 0.7466, 0.188], ["Hf", 0.9622, 0.2982, 0.6656], ["O", 0.2308, 0.1628, 0.9545], ["O", 0.2546, 0.7751, 0.5022], ["Y", 0.8698, 0.0006, 0.5142], ["O", 0.5723, 0.5825, 0.1556], ["O", 0.9829, 0.0545, 0.3621], ["N", 0.054, 0.8028, 0.2851], ["Y", 0.8183, 0.7666, 0.7321], ["O", 0.4683, 0.2994, 0.9286], ["O", 0.3836, 0.7424, 0.8767], ["Y", 0.9946, 0.3659, 0.1415], ["O", 0.6061, 0.5606, 0.4302]]}, "structure_after_r2scan": {"lattice_angstrom": [[11.402, 0.263, -0.002], [0.263, 11.512, -0.211], [-0.002, -0.211, 11.536]], "sites_fractional": [["Hf", 0.2404, 0.3936, 0.2713], ["O", 0.5313, 0.7995, 0.3555], ["N", 0.3138, 0.331, 0.7737], ["Y", 0.5843, 0.067, 0.576], ["Hf", 0.5325, 0.1431, 0.9306], ["Y", 0.3487, 0.9398, 0.4686], ["Y", 0.4895, 0.4197, 0.1221], ["Y", 0.2154, 0.6622, 0.3461], ["O", 0.5957, 0.4279, 0.7834], ["N", 0.5531, 0.6643, 0.6982], ["O", 0.4101, 0.0213, 0.8398], ["Y", 0.7378, 0.9302, 0.0259], ["O", 0.8942, 0.8324, 0.0879], ["Y", 0.7093, 0.5242, 0.653], ["N", 0.7658, 0.694, 0.5565], ["Y", 0.7113, 0.5003, 0.274], ["Y", 0.9844, 0.4428, 0.4068], ["N", 0.2693, 0.0216, 0.2995], ["Hf", 0.8968, 0.724, 0.4505], ["Y", 0.1303, 0.7384, 0.6272], ["O", 0.6091, 0.8563, 0.14], ["O", 0.0731, 0.1858, 0.7426], ["Y", 0.0233, 0.1834, 0.9272], ["O", 0.4173, 0.1609, 0.6218], ["Y", 0.2616, 0.1361, 0.7198], ["Hf", 0.2777, 0.3458, 0.9493], ["O", 0.2115, 0.0457, 0.5583], ["O", 0.3178, 0.3217, 0.1314], ["Y", 0.7623, 0.4299, 0.9222], ["Hf", 0.9435, 0.9509, 0.2399], ["Hf", 0.1993, 0.8988, 0.1976], ["O", 0.5017, 0.8951, 0.5974], ["Y", 0.6584, 0.948, 0.3152], ["O", 0.9225, 0.014, 0.8889], ["Hf", 0.3194, 0.0222, 0.9852], ["Hf", 0.4748, 0.4017, 0.4225], ["O", 0.2398, 0.6065, 0.7135], ["Y", 0.2174, 0.4352, 0.6346], ["O", 0.094, 0.2972, 0.2902], ["N", 0.3574, 0.5101, 0.3364], ["Y", 0.4193, 0.1511, 0.2636], ["N", 0.839, 0.35, 0.2955], ["O", 0.0893, 0.3211, 0.5319], ["O", 0.8342, 0.8695, 0.3665], ["O", 0.8609, 0.1791, 0.6079], ["Y", 0.0036, 0.5723, 0.8711], ["Y", 0.0332, 0.8639, 0.9578], ["O", 0.7556, 0.9736, 0.658], ["O", 0.9012, 0.5212, 0.0367], ["N", 0.1047, 0.523, 0.2511], ["O", 0.8528, 0.4082, 0.559], ["O", 0.5985, 0.1652, 0.7634], ["Y", 0.5675, 0.7093, 0.519], ["O", 0.9983, 0.7537, 0.7941], ["O", 0.7796, 0.0323, 0.194], ["Y", 0.5132, 0.8344, 0.7834], ["Hf", 0.2772, 0.6865, 0.0142], ["O", 0.5909, 0.29, 0.5478], ["O", 0.2303, 0.8792, 0.0055], ["O", 0.7257, 0.0813, 0.4401], ["O", 0.1054, 0.3612, 0.9796], ["N", 0.5604, 0.3126, 0.2803], ["O", 0.9633, 0.8374, 0.5759], ["O", 0.3208, 0.2785, 0.3872], ["O", 0.6775, 0.3934, 0.0828], ["O", 0.0637, 0.9969, 0.1196], ["Y", 0.4228, 0.5657, 0.7837], ["O", 0.8669, 0.2923, 0.823], ["Hf", 0.4881, 0.307, 0.6955], ["Hf", 0.4989, 0.7456, 0.1987], ["O", 0.0544, 0.6207, 0.4929], ["Y", 0.7557, 0.2692, 0.457], ["N", 0.4536, 0.0743, 0.0753], ["Y", 0.7884, 0.1138, 0.7872], ["O", 0.8152, 0.5707, 0.804], ["O", 0.3388, 0.514, 0.9807], ["O", 0.6959, 0.119, 0.9771], ["Y", 0.9832, 0.6613, 0.16], ["O", 0.8635, 0.6078, 0.316], ["O", 0.5028, 0.0411, 0.3931], ["Y", 0.744, 0.2277, 0.1606], ["O", 0.8976, 0.2441, 0.0568], ["O", 0.6843, 0.8635, 0.8578], ["O", 0.4137, 0.4404, 0.5976], ["N", 0.1043, 0.6801, 0.0051], ["Y", 0.1492, 0.1562, 0.4087], ["O", 0.0527, 0.4473, 0.7351], ["N", 0.319, 0.7478, 0.1815], ["Hf", 0.9675, 0.31, 0.67], ["O", 0.2253, 0.1576, 0.9338], ["O", 0.2659, 0.7742, 0.4985], ["Y", 0.8881, 0.0073, 0.5201], ["O", 0.5664, 0.5908, 0.1705], ["O", 0.986, 0.0641, 0.3679], ["N", 0.0707, 0.8121, 0.2762], ["Y", 0.8187, 0.7961, 0.7214], ["O", 0.47, 0.2995, 0.9592], ["O", 0.3953, 0.7323, 0.8925], ["Y", 0.9904, 0.3776, 0.1408], ["O", 0.6099, 0.5176, 0.4447]]}, "run_times": ["r²SCAN and HSE06 on the channel's crystal in our DFT code (4 atoms): 11 s on 16 vCPUs (Intel Xeon).", "melt, quench and vibrations of the glass with PET-MAD, 6 runs (100 atoms): 1,545 to 2,049 s each on 4 vCPUs (AMD EPYC).", "r²SCAN relaxation of the glass in our DFT code, 6 runs (100 atoms): 131 to 316 s each on 16 vCPUs (AMD EPYC, Intel Xeon).", "levels of the glass in our DFT code, once with HSE06 and twice with dielectric-dependent PBE0, 6 runs (100 atoms): 417 to 570 s each on 16 vCPUs (Intel Xeon).", "melt and quench of the insulator on the channel with PET-MAD, 10 runs (284 atoms): 1,032 to 2,130 s each on 16 vCPUs (AMD EPYC, Intel Xeon).", "r²SCAN relaxation of the stack in our DFT code, 10 runs (374 atoms): 495 to 1,016 s each on 16 vCPUs (AMD EPYC, Intel Xeon)."]}